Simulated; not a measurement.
{"formula": "WMo3", "space_group": "Immm", "property": "relaxed structure and formation energy", "method": {"name": "r²SCAN", "program": "dft", "known_error": "On alloys and other crystals with few anions or none in our tests, it missed measured formation enthalpies by 0.05 eV per atom and volumes by 1.5% on average. Its competing phases and elements may have used one too. Put on one zero, their energies agreed within 0.13 meV per atom in nine of ten, but about one magnetic run in fifty ended in another state."}, "notes": ["A learned potential took the relaxation's first steps, and DFT finished it. No distortion of lower symmetry was looked for, except any that an order of spins or orbitals brings, so the crystal may be unstable against one.", "The values with spin–orbit coupling rest on a further run, with no atom moved. All the others leave it out.", "The hull is built from a list of measured and predicted phases of these elements, in the same method. Most of those were relaxed by a learned potential and then loosely by DFT, which in a few left the potential's cell as it was.", "In our tests the cohesive energies of 22 transition metals missed by 0.4 eV per atom on average, and a compound carries its elements' errors in proportion.", "The states at the Fermi level are averaged over about 0.1 eV.", "A label such as Mo1 counts that element's sites, in the structure's order.", "The formation energy is relative to bcc W and bcc Mo."], "caution": "Some of these results are doubtful; see the notes after them.", "values": {"formation_energy_eV_per_atom": -0.001, "energy_above_hull_meV_per_atom": 2, "cohesive_energy_eV_per_atom": 6.22, "band_gap_eV": 0.0, "states_at_fermi_level_per_eV_per_atom": 0.5, "unenhanced_sommerfeld_coefficient_mJ_per_K2_per_mol_of_atoms": 1.17, "density_g_per_cm3": 12.46, "volume_Å3_per_atom": 15.71, "magnetic_order": "none", "formation_energy_with_spin_orbit_eV_per_atom": 0.004, "band_gap_with_spin_orbit_eV": 0.0, "states_at_fermi_level_with_spin_orbit_per_eV_per_atom": 0.49, "dimensions_of_bonding": 3, "is_polar": false, "nearest_neighbours_Å": {"Mo–Mo": 2.73, "W–Mo": 2.73}, "neighbours": {"W": "12 Mo (8 at 2.73 and 4 at 3.16 Å) and 2 W at 3.16 Å", "Mo1": "4 W at 2.73 Å and 10 Mo (4 at 2.73 and 6 at 3.16 Å)", "Mo2": "10 Mo (6 at 2.73 and 4 at 3.16 Å) and 4 W (2 at 2.73 and 2 at 3.16 Å)"}, "lowest_mixture_of_other_formulas": [{"formula": "WMo", "space_group": "Pm-3m", "share_of_atoms": 0.5, "formation_energy_eV_per_atom": -0.008, "structure_is_from": "OQMD"}, {"formula": "Mo", "share_of_atoms": 0.5}], "energy_above_that_mixture_meV_per_atom": 2}, "structure": {"cell": {"a": 3.155, "b": 4.463, "c": 8.927}, "sites": [["W", "2a", 0, 0, 0], ["Mo", "2c", 0.5, 0.5, 0], ["Mo", "4j", 0.5, 0, 0.25]], "relaxed_in": "r²SCAN", "before_relaxation": {"source": "a calculated one from the Alexandria database", "space_group": "Immm", "cell": {"a": 3.167, "b": 4.487, "c": 8.963}, "sites": [["W", "2a", 0, 0, 0], ["Mo", "2c", 0.5, 0.5, 0], ["Mo", "4j", 0.5, 0, 0.2497]]}}, "notes_on_the_results": {"notes": ["Another structure of this formula, one from OQMD in space group Fm-3m, lies 1 meV per atom below the crystal, which counts as a tie, and has nearly the same volume.", "No lower state came from starting with parallel spins."]}, "run_times": {"relaxation_and_ground_state": ["The learned potential PET-MAD, first guess at the structure, which DFT may not use (4 atoms): 11 s on 4 vCPUs (Intel Xeon).", "r²SCAN single point, 4 runs (4 atoms): from 11 s (135 k-points, spin-polarised) to 19 s (480 k-points, spin-polarised, light settings) on 4 vCPUs (Intel Xeon), summing to 59 s.", "r²SCAN relaxation (4 atoms, 648 k-points, 6 steps): 14 s on 4 vCPUs (AMD EPYC).", "r²SCAN relaxation (4 atoms, 3,456 k-points, 6 steps): 15 s on 16 vCPUs (AMD EPYC).", "r²SCAN single point with band energies (4 atoms, 800 k-points, bands at 520 k-points): 16 s on 4 vCPUs (AMD EPYC).", "r²SCAN single point with density of states (4 atoms, 3,087 k-points): 7 s on 16 vCPUs (AMD EPYC).", "r²SCAN+SOC single point with density of states (4 atoms, 3,087 k-points): 21 s on 16 vCPUs (AMD EPYC).", "Together these used 18 vCPU-minutes."]}}